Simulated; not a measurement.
{"formula": "VRh2Zn", "space_group": "P4/mmm", "property": "electric field gradients and quadrupole couplings", "method": {"name": "r²SCAN", "program": "dft", "known_error": "In our tests on 74 crystals, none a known magnet or with a U, 83 quadrupole couplings lay typically 10% from the measured ones, but small ones can be far off, and in four salts with nearly degenerate d orbitals Fe's Mössbauer splittings were mostly 1.6 to 3 times too large."}, "notes": ["The gradients are for atoms at rest. Vzz is the tensor's principal value of largest size. A coupling is the size of eQVzz/h, for the isotope's tabulated quadrupole moment Q (Stone, IAEA, INDC(NDS)-0833, 2021).", "The gradients are those of the magnetic state, whose order, uneven filling of the orbitals or slight distortion can give a site a gradient or an asymmetry that the structure's symmetry forbids. Where it makes a site's atoms differ, the largest is given. An NQR line leaves out the hyperfine field of that order, which would split it.", "The remaining notes are on the crystal's structure and ground state.", "r²SCAN can give a metal moments that are too large, or that the real one lacks, and can choose the wrong order."], "caution": "Some of these results are doubtful; see the notes after them.", "structure": {"cell": {"a": 4.121, "c": 3.175}, "sites": [["V", "1a", 0, 0, 0], ["Rh", "2e", 0, 0.5, 0.5], ["Zn", "1c", 0.5, 0.5, 0]], "relaxed_in": "r²SCAN", "starting_structure": "a calculated one from the Open Quantum Materials Database"}, "values": {"sites": {"V": {"Vzz_1e21_V_per_m2": 0.49, "asymmetry": 0.0, "Vzz_axis": "along c", "isotope": "51V", "quadrupole_coupling_size_MHz": 0.622, "highest_NQR_line_MHz": 0.133}, "Rh": {"Vzz_1e21_V_per_m2": -4.95, "asymmetry": 0.06}, "Zn": {"Vzz_1e21_V_per_m2": 0.41, "asymmetry": 0.0, "isotope": "67Zn", "quadrupole_coupling_size_MHz": 1.2, "highest_NQR_line_MHz": 0.359}}}, "ground_state": {"method": "r²SCAN", "program": "dft", "energy_above_hull_meV_per_atom": 60, "magnetic_order": "ferromagnetic", "kind_of_order_is_decided_in_this_method": false}, "notes_on_the_results": {"notes": ["By Löwdin's projections, V's d orbitals hold 3.78 electrons, and dxy + dx²−y² − (dxz + dyz)/2 − dz² is +0.01, with z along the axis of Vzz. These counts move charge from anions to cations, so they compare only between sites with like neighbours, and to about 0.03 electron. A positive imbalance makes Vzz more positive, but uneven p orbitals, which aren't counted, often outweigh it.", "At Rh and Zn, a coarser mesh of k-points may change the gradient by up to a quarter, or by 0.04 × 10²¹ V/m² where it is small.", "The remaining notes are on the crystal's structure and ground state.", "Another structure of this formula, one from Alexandria in space group P4/mmm too but with its atoms arranged differently, lies 40 meV per atom below the crystal.", "The magnetic order is undecided, since the lowest states are too close to rank with confidence."]}, "run_times": {"this_property": ["r²SCAN single point with electric field gradients, 2 runs (4 atoms, spin-polarised): 41 s (7,056 k-points) and 68 s (18,050 k-points) on 16 vCPUs (Intel Xeon).", "r²SCAN single point (4 atoms, 3,888 k-points, spin-polarised): 89 s on 4 vCPUs (Intel Xeon).", "Together these used 35 vCPU-minutes."]}}